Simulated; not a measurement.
{"formula": "Ca5(PO4)3Cl", "space_group": "P6_3/m", "property": "electronic permittivity and Born charges", "method": {"name": "HSE06 perturbation theory, with the ions held, on the structure from r²SCAN", "program": "dft", "known_error": "In our tests of HSE06 on 19 crystals without moments, the electronic permittivity was typically 2% from the measured one, and at worst 35% too low."}, "notes": ["The indices and the reflectance, at normal incidence, hold well below the gap and above the vibrations, and the polarisability is by Clausius and Mossotti's relation. A single permittivity is a mean over directions, and the single index and the reflectance follow from the mean electronic permittivity. The principal indices are listed lowest first, and the birefringence is their spread.", "Tensors have x along a and y in the plane of a and b, and a Born tensor is that of the atom at its site's listed position, with a row for each direction of the field. An element's sites are numbered in the structure's order.", "The structure's stability wasn't tested in HSE06.", "The remaining notes are on the crystal's structure and ground state.", "The gap in r²SCAN is typically 20 to 30% too narrow, by our tests."], "structure": {"cell": {"a": 9.709, "c": 6.674}, "sites": [["Ca", "4f", "1/3", "2/3", 0.0046], ["Ca", "6h", 0.2627, 0.0167, 0.25], ["P", "6h", 0.4121, 0.3792, 0.25], ["O", "6h", 0.1458, 0.6472, 0.25], ["O", "6h", 0.5344, 0.131, 0.25], ["O", "12i", 0.0855, 0.3554, 0.5644], ["Cl", "2b", 0, 0, 0]], "relaxed_in": "r²SCAN", "starting_structure": "a calculated one from the Materials Project"}, "values": {"electronic_permittivity": 2.79, "refractive_index": 1.67, "principal_refractive_indices": [1.669, 1.669, 1.675], "birefringence": 0.006, "reflectance_below_the_gap": 0.063, "electronic_polarisability_Å3_per_formula_unit": 24.3, "electronic_permittivity_tensor": [[2.78, 0, 0], [0, 2.78, 0], [0, 0, 2.81]], "born_charges_e": [{"site": "Ca1", "mean": 2.45, "tensor": [[2.44, -0.06, 0], [0.06, 2.44, 0], [0, 0, 2.48]]}, {"site": "Ca2", "mean": 2.49, "tensor": [[2.52, 0.03, 0], [0.01, 2.35, 0], [0, 0, 2.61]]}, {"site": "P", "mean": 3.36, "tensor": [[3.42, -0.1, 0], [-0.22, 3.39, 0], [0, 0, 3.25]]}, {"site": "O1", "mean": -1.78, "tensor": [[-2.57, -0.4, 0], [-0.41, -1.35, 0], [0, 0, -1.43]]}, {"site": "O2", "mean": -1.79, "tensor": [[-2.24, 0.39, 0], [0.4, -1.79, 0], [0, 0, -1.33]]}, {"site": "O3", "mean": -1.76, "tensor": [[-1.61, 0.16, 0.25], [0.2, -1.52, -0.37], [0.27, -0.34, -2.14]]}, {"site": "Cl", "mean": -1.21, "tensor": [[-1.11, 0.03, 0], [-0.03, -1.11, 0], [0, 0, -1.39]]}]}, "measured": ["Measured: refractive index 1.664 (chlorapatite, hexagonal, at 589 nm, along c).", "Measured: refractive index 1.6675 (chlorapatite, hexagonal, at 589 nm, along c, synthetic).", "Measured: refractive index 1.665 (chlorapatite, hexagonal, at 589 nm, along c).", "Measured on Ca5(PO4)3Cl (chlorapatite): size of the birefringence 0.0009 (at 589 nm, synthetic).", "Measured on Ca5(PO4)3Cl (chlorapatite): size of the birefringence 0.001."], "ground_state": {"method": "r²SCAN", "program": "dft", "energy_above_hull_meV_per_atom": 0, "magnetic_order": "none"}, "run_times": {"this_property": ["HSE06 single point (42 atoms, 12 k-points): 27 s on 16 vCPUs (AMD EPYC).", "HSE06 DFPT permittivity and Born charges with their ground state (42 atoms, 12 k-points, further k-points of its own for the field's response): 96 s on 32 vCPUs (AMD EPYC).", "Together these used 58 vCPU-minutes."]}}